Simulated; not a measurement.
{"formula": "HfZr3Rh4", "space_group": "P4/mmm", "property": "plasma frequency and Fermi velocity", "method": {"name": "r²SCAN", "program": "The DFT code and BoltzTraP2 26.3.1", "known_error": "In our tests on 28 metals, its plasma frequencies missed the measured ones by 13% in the median and were mostly too high, most of all in the magnets Fe and FeSn, at 1.7 and 2.6 times the measured."}, "notes": ["BoltzTraP2 interpolated the bands from 360 irreducible k-points. The sums over the Fermi surface are at 300 K, without spin–orbit coupling. The plasma frequency is Drude's, unscreened. All electrons are taken to have one mean free path λ, which isn't calculated. Correlations that make electrons heavier are left out."], "values": {"plasma_frequency_eV": 6.09, "rms_fermi_velocity_1e5_m_per_s": 5.22, "resistivity_times_mean_free_path_1e-16_ohm_m2": 7.2, "lowest_plasma_frequency_eV": 5.79, "highest_plasma_frequency_eV": 6.24, "resistivity_times_mean_free_path_along_best_axis_1e-16_ohm_m2": 6.77, "resistivity_times_mean_free_path_along_worst_axis_1e-16_ohm_m2": 8.25}, "structure": {"cell": {"a": 3.242, "c": 13.353}, "sites": [["Hf", "1a", 0, 0, 0], ["Zr", "1b", 0, 0, 0.5], ["Zr", "2g", 0, 0, 0.2494], ["Rh", "2h", 0.5, 0.5, 0.1195], ["Rh", "2h", 0.5, 0.5, 0.3735]], "relaxed_in": "r²SCAN", "starting_structure": "a calculated one from the Alexandria database"}, "ground_state": {"method": "r²SCAN", "program": "dft", "energy_above_hull_meV_per_atom": 88, "magnetic_order": "none"}, "notes_on_the_results": {"notes": ["The plasma frequency is 6.24 eV in the ab plane and 5.79 along c, with a root mean square of 6.09. On their own k-mesh, these sums have 0.92 states per eV and atom at the Fermi level.", "The resistivity times λ is 6.77 × 10⁻¹⁶ Ω m² in the ab plane and 8.25 along c, with a harmonic mean of 7.20."]}, "run_times": {"this_property": ["r²SCAN single point with band energies, 2 runs (8 atoms, 288 k-points): 19 s (bands at 70 k-points) and 24 s (bands at 156 k-points) on 4 vCPUs.", "r²SCAN single point with band energies, 3 runs (8 atoms, 288 k-points): from 11 s (bands at 360 k-points) to 15 s (bands at 320 k-points) on 16 vCPUs (AMD EPYC), summing to 41 s.", "BoltzTraP2, band interpolation and Boltzmann transport, 3 runs (8 atoms, 10 bands): from 5 s (70 irreducible k-points) to 7 s (360 irreducible k-points) on 4 vCPUs (AMD EPYC), summing to 18 s.", "Together these used 15 vCPU-minutes."]}}